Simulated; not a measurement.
{"formula": "MgCl2·12H2O", "space_group": "P2_1/c", "property": "spin–orbit splittings at the band edges", "method": {"name": "r²SCAN with spin–orbit coupling", "program": "dft", "known_error": "In our tests on 11 semiconductors with no atom heavier than tellurium, r²SCAN's split-off energies were typically 5% under the measured ones (in Carrier and Wei, arXiv:cond-mat/0403409), while its gaps are usually too narrow, and its spin splittings have had only one test against measurement (Sakano et al., arXiv:1205.3005)."}, "notes": ["The bands, and so the gap, were made self-consistent with spin–orbit coupling, with no atom moved.", "The crystal has an inversion, which with time reversal keeps every level twofold, so no band's spins are split.", "Coordinates of k are in the reciprocal axes of the conventional cell.", "The remaining notes are on the crystal's structure and ground state.", "In a crystal of molecules, the gap in r²SCAN+rVV10 was typically 35 to 45% narrower than by G₀W₀ in our tests."], "values": {"r²SCAN_gap_without_the_coupling_eV": 5.96, "r²SCAN_gap_with_the_coupling_eV": 5.96, "valence_top_at": "zone-boundary point k = (0.5, 0, 0)", "conduction_bottom_at": "Γ", "valence_spin_splitting_meV": 0, "valence_spin_splitting_coefficient_α_eV_Å": 0, "conduction_spin_splitting_meV": 0, "conduction_spin_splitting_coefficient_α_eV_Å": 0}, "structure": {"cell": {"a": 7.312, "b": 14.123, "c": 8.702, "beta": 117.63}, "sites": [["Mg", "2a", 0, 0, 0], ["O", "4e", 0.0247, 0.1269, 0.1266], ["O", "4e", 0.1428, 0.1504, 0.469], ["O", "4e", 0.1961, 0.0563, 0.9162], ["O", "4e", 0.2481, 0.5519, 0.7166], ["O", "4e", 0.3504, 0.0112, 0.6917], ["O", "4e", 0.4251, 0.2109, 0.0867], ["H", "4e", 0.0194, 0.1668, 0.4794], ["H", "4e", 0.0726, 0.1337, 0.2519], ["H", "4e", 0.0786, 0.6757, 0.4288], ["H", "4e", 0.2382, 0.2046, 0.5163], ["H", "4e", 0.2442, 0.5946, 0.8023], ["H", "4e", 0.252, 0.0307, 0.8423], ["H", "4e", 0.2824, 0.1104, 0.978], ["H", "4e", 0.2668, 0.0577, 0.6012], ["H", "4e", 0.3221, 0.5503, 0.1347], ["H", "4e", 0.3935, 0.5387, 0.749], ["H", "4e", 0.4741, 0.7346, 0.4483], ["H", "4e", 0.5035, 0.2043, 0.2126], ["Cl", "4e", 0.2702, 0.6916, 0.0167]], "relaxed_in": "r²SCAN+rVV10", "starting_structure": "a measured one from the Crystallography Open Database"}, "ground_state": {"method": "r²SCAN+rVV10", "program": "dft", "energy_above_hull_meV_per_atom": 5, "magnetic_order": "none"}, "notes_on_the_results": {"notes": ["Without the coupling, neither edge is a threefold level that lies clear of the other bands, so no split-off energy is given."]}, "run_times": {"this_property": ["r²SCAN single point, 2 runs (78 atoms): 11 s (12 k-points) and 17 s (60 k-points) on 16 vCPUs.", "r²SCAN single point with band energies, 2 runs (78 atoms, 12 k-points): 11 s (bands at 36 k-points) and 22 s (bands at 81 k-points) on 16 vCPUs (AMD EPYC).", "r²SCAN+SOC single point with band energies (78 atoms, 12 k-points, with a search for the band edges over many further k-points): 30 s on 16 vCPUs (Intel Xeon).", "Together these used 24 vCPU-minutes."]}}